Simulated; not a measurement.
{"formula": "PdNb4Se8", "space_group": "P6_3/mmc", "property": "band gap", "method": {"name": "HSE06, without phonons or spin–orbit coupling", "program": "dft", "known_error": "In our tests HSE06 closed several narrow gaps, of up to 0.3 eV, and an optical one of 0.75 eV. A zero can also be false where the real crystal has a lower symmetry."}, "notes": ["The calculation keeps the crystal's symmetry, so it could miss a gap that needs orbitals or charges to order, or atoms to pair."], "values": {"band_gap_eV": 0.0}, "structure": {"cell": {"a": 7.005, "c": 12.871}, "sites": [["Pd", "2a", 0, 0, 0], ["Nb", "2b", 0, 0, 0.25], ["Nb", "6h", 0.4891, 0.9782, 0.25], ["Se", "4f", "1/3", "2/3", 0.1135], ["Se", "12k", 0.1694, 0.3388, 0.6249]], "relaxed_in": "r²SCAN", "starting_structure": "a guess, made by putting other elements into another crystal's structure, and relaxing or resizing it with learned potentials"}, "ground_state": {"method": "r²SCAN", "program": "dft", "energy_above_hull_meV_per_atom": 0, "band_gap_eV": 0.0, "magnetic_order": "none"}, "run_times": {"this_property": ["HSE06 single point with band energies (26 atoms, 48 k-points, bands at 7 k-points): 2.7 min on 32 vCPUs (Intel Xeon).", "HSE06 single point (26 atoms, 48 k-points): 2.3 min on 16 vCPUs (Intel Xeon).", "Together these used 2.0 vCPU-hours."]}}